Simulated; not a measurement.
{"series": "Grain boundaries in Fe (bcc): the misorientation of the (113) twin, on other planes through [1-10]", "what_changes": "the plane's inclination to (113)", "about": "These values are gathered from the members' own records, and the series may have further members that aren't given here. A pair of members is compared in the methods that have both. The methods disagree on it if two put it in opposite orders, each by more than any stated margin, and it's otherwise too close to tell if one is within that margin. Signs are counted likewise. A percentage is null where the mean size is within the margin. Agreement between methods doesn't show that they're right.", "quantities": [{"quantity": "the boundary's energy, in J/m²", "methods_and_checks": ["DFT at 0 K in the DFT code, on the lowest form that a search with potentials found, but for any that was set aside. The parted faces keep the boundary's repeat, with no larger reconstruction, and may keep part of the boundary. This sort missed its lab check, of clean boundaries in metals. The median of three of our higher-energy boundaries stood for a polycrystal. The energies were measured hot, and ours are at 0 K. Works of separation are unchecked."], "members": [{"member": "0.0°, Σ11 (113)[1-10] symmetric tilt boundary", "note": "r²SCAN gives bulk iron a moment of 2.65 μB, where our other three methods give 2.0 to 2.2, so it's the outlier in magnetism, though it's the main method here.", "r²SCAN": 1.365, "PBEsol": 1.779, "RPBE": 1.433}, {"member": "90.0°, Σ11 (332)[1-10] symmetric tilt boundary", "note": "r²SCAN gives bulk iron a moment of 2.65 μB, where our other three methods give 2.0 to 2.2, so it's the outlier in magnetism, though it's the main method here.", "r²SCAN": 1.194, "PBEsol": 1.56, "RPBE": 1.351}], "agreement": {"margin": 0.02, "PBEsol against r²SCAN": {"on_each_member's_sign": {"agree": 2, "disagree": 0}, "on_each_pair's_order": {"agree": 1, "disagree": 0}, "mean_difference": 0.39, "mean_absolute_difference_as_percent_of_the_mean_size": 30.5, "mean_absolute_difference_in_changes_between_members_as_percent_of_their_mean_size": 28.1}, "RPBE against r²SCAN": {"on_each_member's_sign": {"agree": 2, "disagree": 0}, "on_each_pair's_order": {"agree": 1, "disagree": 0}, "mean_difference": 0.113, "mean_absolute_difference_as_percent_of_the_mean_size": 8.8, "mean_absolute_difference_in_changes_between_members_as_percent_of_their_mean_size": 52.0}}}, {"quantity": "the work of separation, in J/m²", "methods_and_checks": ["DFT at 0 K in the DFT code, on the lowest form that a search with potentials found, but for any that was set aside. The parted faces keep the boundary's repeat, with no larger reconstruction, and may keep part of the boundary. This sort missed its lab check, of clean boundaries in metals. The median of three of our higher-energy boundaries stood for a polycrystal. The energies were measured hot, and ours are at 0 K. Works of separation are unchecked."], "members": [{"member": "0.0°, Σ11 (113)[1-10] symmetric tilt boundary", "note": "r²SCAN gives bulk iron a moment of 2.65 μB, where our other three methods give 2.0 to 2.2, so it's the outlier in magnetism, though it's the main method here.", "r²SCAN": 3.8, "PBEsol": 4.64, "RPBE": 3.25}, {"member": "90.0°, Σ11 (332)[1-10] symmetric tilt boundary", "note": "r²SCAN gives bulk iron a moment of 2.65 μB, where our other three methods give 2.0 to 2.2, so it's the outlier in magnetism, though it's the main method here.", "r²SCAN": 4.09, "PBEsol": 4.91, "RPBE": 3.41}], "agreement": {"margin": 0.04, "PBEsol against r²SCAN": {"on_each_member's_sign": {"agree": 2, "disagree": 0}, "on_each_pair's_order": {"agree": 1, "disagree": 0}, "mean_difference": 0.83, "mean_absolute_difference_as_percent_of_the_mean_size": 21.0, "mean_absolute_difference_in_changes_between_members_as_percent_of_their_mean_size": 6.9}, "RPBE against r²SCAN": {"on_each_member's_sign": {"agree": 2, "disagree": 0}, "on_each_pair's_order": {"agree": 1, "disagree": 0}, "mean_difference": -0.615, "mean_absolute_difference_as_percent_of_the_mean_size": 15.6, "mean_absolute_difference_in_changes_between_members_as_percent_of_their_mean_size": 44.8}}}, {"quantity": "the excess volume, in Å³/Å²", "methods_and_checks": ["DFT at 0 K in the DFT code, on the lowest form that a search with potentials found, but for any that was set aside. The parted faces keep the boundary's repeat, with no larger reconstruction, and may keep part of the boundary. This sort missed its lab check, of clean boundaries in metals. The median of three of our higher-energy boundaries stood for a polycrystal. The energies were measured hot, and ours are at 0 K. Works of separation are unchecked."], "members": [{"member": "0.0°, Σ11 (113)[1-10] symmetric tilt boundary", "note": "r²SCAN gives bulk iron a moment of 2.65 μB, where our other three methods give 2.0 to 2.2, so it's the outlier in magnetism, though it's the main method here.", "r²SCAN": 0.31}, {"member": "90.0°, Σ11 (332)[1-10] symmetric tilt boundary", "note": "r²SCAN gives bulk iron a moment of 2.65 μB, where our other three methods give 2.0 to 2.2, so it's the outlier in magnetism, though it's the main method here.", "r²SCAN": 0.2}]}]}